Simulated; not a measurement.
{"formula": "Zn2TeSe", "space_group": "P3m1", "property": "large polarons", "method": {"name": "r²SCAN+rVV10, by Fröhlich's model and Feynman's solution of it, from the band masses, the Born charges and the vibrations at Γ, with the response to a field in r²SCAN", "program": "dft", "known_error": "In our tests on six simple semiconductors and halides, the electrons' coupling lay within 20% of the value that follows from measurements in five (listed by Devreese, arXiv:cond-mat/0004497) and was half of it in CuCl (whose measured phonon we took from memory), and holes, edges of d or f bands and compounds of Pb, Bi or Po weren't tested."}, "notes": ["Spin–orbit coupling is left out. Where an edge is made of the levels of Te or Se, other than s levels, it can change that carrier's mass severalfold, and the other values change with the mass.", "Masses are in electron masses, at the polar phonons' energy from each band edge, and α is the Fröhlich coupling. The model leaves out short-range forces, which can trap a carrier whatever its α.", "The remaining notes are on the crystal's structure and ground state.", "Without spin–orbit coupling, a narrow gap in r²SCAN+rVV10 of a compound of Sb, Te, Hg or Tl can be too wide as well as too narrow.", "With spin–orbit coupling a gap in r²SCAN+rVV10 is usually too narrow, so it needn't be nearer the real one than the gap without."], "caution": "Some of these results are doubtful; see the notes after them.", "values": {"electron_frohlich_coupling": 0.323, "electron_polaron_binding_meV": 9.0, "electron_polaron_mass_m_e": 0.14, "hole_frohlich_coupling": 0.661, "hole_polaron_binding_meV": 19, "hole_polaron_mass_m_e": 0.71, "mean_longitudinal_polar_phonon_meV": 28}, "structure": {"cell": {"a": 4.139, "c": 6.809}, "sites": [["Zn", "1a", 0, 0, 0], ["Zn", "1b", "1/3", "2/3", 0.4679], ["Te", "1a", 0, 0, 0.613], ["Se", "1b", "1/3", "2/3", 0.1092]], "relaxed_in": "r²SCAN+rVV10", "starting_structure": "a calculated one from the Alexandria database"}, "ground_state": {"method": "r²SCAN+rVV10", "program": "dft", "energy_above_hull_meV_per_atom": 36, "magnetic_order": "none"}, "notes_on_the_results": {"notes": ["ε∞ is 7.07 and ε₀ is 9.84, and 1/ε∞ − 1/ε₀, as a mean over directions, is 0.0398. The longitudinal polar modes that screen most lie at about 27 meV.", "Electrons, at Γ: the conductivity mass is 0.13, and α uses ⟨√m⟩² = 0.13. Summed over the polar modes, α is 0.32, and with a mean phonon of 28 meV the length √(ħ/2mω) is 31.9 Å. The polaron is bound by 9.0 meV, and its mass is 0.14.", "Holes, at Γ: the conductivity mass is 0.62, and α uses ⟨√m⟩² = 0.56, over 2 bands. Summed over the polar modes, α is 0.66, and with a mean phonon of 28 meV the length √(ħ/2mω) is 15.6 Å. The polaron is bound by 18.6 meV, and its mass is 0.71. With the band's anisotropy, the coupling is taken to add to the polaron's mass as α = 0.79 would in a round band. By direction and band, the masses run from about 0.11 to 2.0 or more, so one mass stands for them only roughly.", "With so narrow a calculated gap, ε∞ and a light band's mass can be far off, and the polarons' values with them.", "The remaining notes are on the crystal's structure and ground state.", "Another structure of this formula, one from Alexandria in space group I-42d, lies 22 meV per atom below the crystal."]}, "run_times": {"this_property": ["r²SCAN+rVV10 finite-difference Γ-point phonons with their ground state (4 atoms, 288 k-points): 19 s on 16 vCPUs (AMD EPYC).", "r²SCAN DFPT permittivity and Born charges with their ground state (4 atoms, 288 k-points, 972-point k-mesh for the density and further k-points of its own for the field's response): 58 s on 4 vCPUs (AMD EPYC).", "r²SCAN+rVV10 single point with band energies (4 atoms, 288 k-points, bands at 56 k-points): 9 s on 4 vCPUs (AMD EPYC).", "Together these used 9.5 vCPU-minutes."]}}